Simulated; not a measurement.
{"series": "GaN with n Zn on cation sites and n Sn on cation sites, in a cell of 48 formula units, stress-free", "what_changes": "the number n", "about": "These values are gathered from the members' own records, and the series may have further members that aren't given here. A pair of members is compared in the methods that have both. The methods disagree on it if two put it in opposite orders, each by more than any stated margin, and it's otherwise too close to tell if one is within that margin. Signs are counted likewise. A percentage is null where the mean size is within the margin. Agreement between methods doesn't show that they're right.", "quantities": [{"quantity": "the rock salt phase's energy over the wurtzite phase's, in meV per formula unit", "methods_and_checks": ["DFT, from structures that the learned potential PET-MAD proposed. Each semilocal functional has its own relaxations, and any other method is a single point on those of r²SCAN+rVV10. Rock salt's cations are always quasi-random. The nearest checks against measurements follow, for r²SCAN+rVV10. The dopant's share past which rock salt is lower than wurtzite, against where it first appears in films: 33% off on 4 values (mark 25%). This missed our marks. It's 49% against 35 to 40% in AlScN, 37% against 58% in ZnMgO, and 19% against 30% in AlCrN."], "members": [{"member": "n = 0 (Ga48N48)", "r²SCAN+rVV10": 891.3, "r²SCAN": 947.1, "PBEsol": 860.5, "LDA": 880.6, "HSE06": 955.1, "RPA@r²SCAN": 882.7}, {"member": "n = 2 (Ga44Zn2Sn2N48)", "r²SCAN+rVV10": 846.8, "r²SCAN": 902.4, "PBEsol": 820.0, "LDA": 839.4, "HSE06": 911.8}, {"member": "n = 4 (Ga40Zn4Sn4N48)", "r²SCAN+rVV10": 783.0, "r²SCAN": 838.6, "PBEsol": 761.4, "LDA": 779.3, "HSE06": 849.0}, {"member": "n = 6 (Ga36Zn6Sn6N48)", "r²SCAN+rVV10": 726.9, "r²SCAN": 782.3, "PBEsol": 709.4, "LDA": 726.1, "HSE06": 793.8}, {"member": "n = 8 (Ga32Zn8Sn8N48)", "r²SCAN+rVV10": 688.1, "r²SCAN": 742.4, "PBEsol": 672.7, "LDA": 689.0, "HSE06": 756.0}, {"member": "n = 12 (Ga24Zn12Sn12N48)", "r²SCAN+rVV10": 583.3, "r²SCAN": 627.4, "PBEsol": 575.3, "LDA": 590.1, "HSE06": 650.6}], "agreement": {"margin": 2.0, "all methods": {"on_each_member's_sign": {"agree": 6, "disagree": 0}, "on_each_pair's_order": {"agree": 15, "disagree": 0}}, "r²SCAN against r²SCAN+rVV10": {"on_each_member's_sign": {"agree": 6, "disagree": 0}, "on_each_pair's_order": {"agree": 15, "disagree": 0}, "mean_difference": 53.5, "mean_absolute_difference_as_percent_of_the_mean_size": 7.1, "mean_absolute_difference_in_changes_between_members_as_percent_of_their_mean_size": 3.0}, "PBEsol against r²SCAN+rVV10": {"on_each_member's_sign": {"agree": 6, "disagree": 0}, "on_each_pair's_order": {"agree": 15, "disagree": 0}, "mean_difference": -20.0, "mean_absolute_difference_as_percent_of_the_mean_size": 2.7, "mean_absolute_difference_in_changes_between_members_as_percent_of_their_mean_size": 7.3}, "LDA against r²SCAN+rVV10": {"on_each_member's_sign": {"agree": 6, "disagree": 0}, "on_each_pair's_order": {"agree": 15, "disagree": 0}, "mean_difference": -2.48, "mean_absolute_difference_as_percent_of_the_mean_size": 0.7, "mean_absolute_difference_in_changes_between_members_as_percent_of_their_mean_size": 5.6}, "HSE06 against r²SCAN+rVV10": {"on_each_member's_sign": {"agree": 6, "disagree": 0}, "on_each_pair's_order": {"agree": 15, "disagree": 0}, "mean_difference": 66.2, "mean_absolute_difference_as_percent_of_the_mean_size": 8.8, "mean_absolute_difference_in_changes_between_members_as_percent_of_their_mean_size": 1.4}}}, {"quantity": "the wurtzite phase's gap, in eV", "methods_and_checks": ["DFT, from structures that the learned potential PET-MAD proposed. Each semilocal functional has its own relaxations, and any other method is a single point on those of r²SCAN+rVV10. The gap counts a defect's level. The nearest checks against measurements follow. The HSE06 gap, against AlScN, AlBN, AlYN and ZnMgO films: 12% off on 13 values (mark 10%); the changes are 39% off; 7 of 8 go the right way. This missed our marks."], "members": [{"member": "n = 0 (Ga48N48)", "r²SCAN+rVV10": 2.37, "r²SCAN": 2.36, "PBEsol": 1.89, "LDA": 2.13, "HSE06": 3.26, "G₀W₀@r²SCAN": 3.6}, {"member": "n = 2 (Ga44Zn2Sn2N48)", "r²SCAN+rVV10": 1.94, "r²SCAN": 1.94, "PBEsol": 1.49, "LDA": 1.69, "HSE06": 2.85}, {"member": "n = 4 (Ga40Zn4Sn4N48)", "r²SCAN+rVV10": 1.42, "r²SCAN": 1.43, "PBEsol": 1.01, "LDA": 1.16, "HSE06": 2.31}, {"member": "n = 6 (Ga36Zn6Sn6N48)", "r²SCAN+rVV10": 0.87, "r²SCAN": 0.87, "PBEsol": 0.49, "LDA": 0.62, "HSE06": 1.76}, {"member": "n = 8 (Ga32Zn8Sn8N48)", "r²SCAN+rVV10": 0.71, "r²SCAN": 0.72, "PBEsol": 0.34, "LDA": 0.47, "HSE06": 1.59}, {"member": "n = 12 (Ga24Zn12Sn12N48)", "r²SCAN+rVV10": 0.35, "r²SCAN": 0.36, "PBEsol": 0.04, "LDA": 0.13, "HSE06": 1.19}], "agreement": {"margin": 0.03, "all methods": {"on_each_member's_sign": {"agree": 6, "disagree": 0}, "on_each_pair's_order": {"agree": 15, "disagree": 0}}, "r²SCAN against r²SCAN+rVV10": {"on_each_member's_sign": {"agree": 6, "disagree": 0}, "on_each_pair's_order": {"agree": 15, "disagree": 0}, "mean_difference": 0.00333, "mean_absolute_difference_as_percent_of_the_mean_size": 0.5, "mean_absolute_difference_in_changes_between_members_as_percent_of_their_mean_size": 1.0}, "PBEsol against r²SCAN+rVV10": {"on_each_member's_sign": {"agree": 6, "disagree": 0}, "on_each_pair's_order": {"agree": 15, "disagree": 0}, "mean_difference": -0.4, "mean_absolute_difference_as_percent_of_the_mean_size": 31.3, "mean_absolute_difference_in_changes_between_members_as_percent_of_their_mean_size": 7.8}, "LDA against r²SCAN+rVV10": {"on_each_member's_sign": {"agree": 6, "disagree": 0}, "on_each_pair's_order": {"agree": 15, "disagree": 0}, "mean_difference": -0.243, "mean_absolute_difference_as_percent_of_the_mean_size": 19.1, "mean_absolute_difference_in_changes_between_members_as_percent_of_their_mean_size": 1.7}, "HSE06 against r²SCAN+rVV10": {"on_each_member's_sign": {"agree": 6, "disagree": 0}, "on_each_pair's_order": {"agree": 15, "disagree": 0}, "mean_difference": 0.883, "mean_absolute_difference_as_percent_of_the_mean_size": 69.2, "mean_absolute_difference_in_changes_between_members_as_percent_of_their_mean_size": 2.6}}}, {"quantity": "the barrier to uniform reversal by the layered hexagonal structure, in meV per formula unit", "methods_and_checks": ["DFT, from structures that the learned potential PET-MAD proposed. Each semilocal functional has its own relaxations, and any other method is a single point on those of r²SCAN+rVV10. A barrier is its top over the starting state, so it leaves out the larger climb from any lower structure on the way. Barriers have no measured values. The nearest checks against measurements follow, for r²SCAN+rVV10. The steepest slope of a uniform reversal's energy against its polarisation, in stress-free cells, against alloy films' coercive fields: 4.0 times as large on 9 values (mark 50%). This missed our marks. In clamped AlScN it's 6 times. Films switch by nuclei and moving walls. That slope's relative changes, against those of coercive fields: the changes are 39% off; 12 of 14 go the right way. This met our marks."], "members": [{"member": "n = 0 (Ga48N48)", "r²SCAN+rVV10": 490.2, "r²SCAN": 495.4, "PBEsol": 468.1, "LDA": 487.0, "HSE06": 489.7, "RPA@r²SCAN": 488.3}, {"member": "n = 2 (Ga44Zn2Sn2N48)", "r²SCAN+rVV10": 462.3, "r²SCAN": 467.5, "PBEsol": 441.9, "LDA": 459.9, "HSE06": 462.8}, {"member": "n = 4 (Ga40Zn4Sn4N48)", "r²SCAN+rVV10": 422.8, "r²SCAN": 428.1, "PBEsol": 405.1, "LDA": 421.4, "HSE06": 423.9}, {"member": "n = 6 (Ga36Zn6Sn6N48)", "r²SCAN+rVV10": 399.8, "r²SCAN": 405.2, "PBEsol": 383.3, "LDA": 398.9, "HSE06": 402.1}, {"member": "n = 8 (Ga32Zn8Sn8N48)", "r²SCAN+rVV10": 388.4, "r²SCAN": 393.9, "PBEsol": 372.0, "LDA": 387.3, "HSE06": 392.5}, {"member": "n = 12 (Ga24Zn12Sn12N48)", "r²SCAN+rVV10": 348.5, "r²SCAN": 354.3, "PBEsol": 334.7, "LDA": 349.0, "HSE06": 354.4}], "agreement": {"margin": 2.0, "all methods": {"on_each_member's_sign": {"agree": 6, "disagree": 0}, "on_each_pair's_order": {"agree": 15, "disagree": 0}}, "r²SCAN against r²SCAN+rVV10": {"on_each_member's_sign": {"agree": 6, "disagree": 0}, "on_each_pair's_order": {"agree": 15, "disagree": 0}, "mean_difference": 5.4, "mean_absolute_difference_as_percent_of_the_mean_size": 1.3, "mean_absolute_difference_in_changes_between_members_as_percent_of_their_mean_size": 0.4}, "PBEsol against r²SCAN+rVV10": {"on_each_member's_sign": {"agree": 6, "disagree": 0}, "on_each_pair's_order": {"agree": 15, "disagree": 0}, "mean_difference": -17.8, "mean_absolute_difference_as_percent_of_the_mean_size": 4.3, "mean_absolute_difference_in_changes_between_members_as_percent_of_their_mean_size": 5.7}, "LDA against r²SCAN+rVV10": {"on_each_member's_sign": {"agree": 6, "disagree": 0}, "on_each_pair's_order": {"agree": 15, "disagree": 0}, "mean_difference": -1.42, "mean_absolute_difference_as_percent_of_the_mean_size": 0.4, "mean_absolute_difference_in_changes_between_members_as_percent_of_their_mean_size": 2.4}, "HSE06 against r²SCAN+rVV10": {"on_each_member's_sign": {"agree": 6, "disagree": 0}, "on_each_pair's_order": {"agree": 15, "disagree": 0}, "mean_difference": 2.23, "mean_absolute_difference_as_percent_of_the_mean_size": 0.6, "mean_absolute_difference_in_changes_between_members_as_percent_of_their_mean_size": 4.6}}}, {"quantity": "the barrier on the lowest free path found, in meV per formula unit", "methods_and_checks": ["DFT, from structures that the learned potential PET-MAD proposed. Each semilocal functional has its own relaxations, and any other method is a single point on those of r²SCAN+rVV10. A barrier is its top over the starting state, so it leaves out the larger climb from any lower structure on the way. On a free path the rows of atoms needn't reverse in step, so its barrier depends on the cell's size. The main method is r²SCAN+rVV10. The other methods have only the saddle that is highest in the main one. Barriers have no measured values. The nearest checks against measurements follow, for r²SCAN+rVV10. The steepest slope of a uniform reversal's energy against its polarisation, in stress-free cells, against alloy films' coercive fields: 4.0 times as large on 9 values (mark 50%). This missed our marks. In clamped AlScN it's 6 times. Films switch by nuclei and moving walls. That slope's relative changes, against those of coercive fields: the changes are 39% off; 12 of 14 go the right way. This met our marks."], "members": [{"member": "n = 0 (Ga48N48)", "r²SCAN+rVV10": 126.2, "r²SCAN": 120.0, "PBEsol": 118.5, "LDA": 126.6, "HSE06": 116.4}, {"member": "n = 2 (Ga44Zn2Sn2N48)", "r²SCAN+rVV10": 115.2, "r²SCAN": 109.0, "PBEsol": 108.1, "LDA": 115.9, "HSE06": 105.2}, {"member": "n = 4 (Ga40Zn4Sn4N48)", "r²SCAN+rVV10": 114.6, "r²SCAN": 108.5, "PBEsol": 107.5, "LDA": 115.2, "HSE06": 104.9}, {"member": "n = 6 (Ga36Zn6Sn6N48)", "r²SCAN+rVV10": 107.9, "r²SCAN": 101.8, "PBEsol": 100.7, "LDA": 107.9, "HSE06": 98.6}, {"member": "n = 8 (Ga32Zn8Sn8N48)", "r²SCAN+rVV10": 99.4, "r²SCAN": 93.2, "PBEsol": 93.8, "LDA": 100.9, "HSE06": 89.3}, {"member": "n = 12 (Ga24Zn12Sn12N48)", "r²SCAN+rVV10": 105.2, "r²SCAN": 98.7, "PBEsol": 98.6, "LDA": 105.9, "HSE06": 94.7}], "agreement": {"margin": 2.0, "all methods": {"on_each_member's_sign": {"agree": 6, "disagree": 0}, "on_each_pair's_order": {"agree": 13, "disagree": 0, "too_close_to_tell": 2}}, "r²SCAN against r²SCAN+rVV10": {"on_each_member's_sign": {"agree": 6, "disagree": 0}, "on_each_pair's_order": {"agree": 14, "disagree": 0, "too_close_to_tell": 1}, "mean_difference": -6.22, "mean_absolute_difference_as_percent_of_the_mean_size": 5.6, "mean_absolute_difference_in_changes_between_members_as_percent_of_their_mean_size": 1.3}, "PBEsol against r²SCAN+rVV10": {"on_each_member's_sign": {"agree": 6, "disagree": 0}, "on_each_pair's_order": {"agree": 14, "disagree": 0, "too_close_to_tell": 1}, "mean_difference": -6.88, "mean_absolute_difference_as_percent_of_the_mean_size": 6.2, "mean_absolute_difference_in_changes_between_members_as_percent_of_their_mean_size": 7.2}, "LDA against r²SCAN+rVV10": {"on_each_member's_sign": {"agree": 6, "disagree": 0}, "on_each_pair's_order": {"agree": 13, "disagree": 0, "too_close_to_tell": 2}, "mean_difference": 0.65, "mean_absolute_difference_as_percent_of_the_mean_size": 0.6, "mean_absolute_difference_in_changes_between_members_as_percent_of_their_mean_size": 5.0}, "HSE06 against r²SCAN+rVV10": {"on_each_member's_sign": {"agree": 6, "disagree": 0}, "on_each_pair's_order": {"agree": 14, "disagree": 0, "too_close_to_tell": 1}, "mean_difference": -9.9, "mean_absolute_difference_as_percent_of_the_mean_size": 8.9, "mean_absolute_difference_in_changes_between_members_as_percent_of_their_mean_size": 4.3}}}, {"quantity": "the polarisation that reverses by the layered hexagonal structure, in μC/cm²", "methods_and_checks": ["DFT, from structures that the learned potential PET-MAD proposed. Each semilocal functional has its own relaxations, and any other method is a single point on those of r²SCAN+rVV10. The nearest checks against measurements follow, for r²SCAN+rVV10. The polarisation, against the remanent one of AlScN, AlBN, AlYN, AlGdN, GaScN and ZnMgO films: 7% off on 15 values (mark 10%); the changes are 37% off; 6 of 6 go the right way. This met our marks."], "members": [{"member": "n = 0 (Ga48N48)", "r²SCAN+rVV10": 134.2, "r²SCAN": 133.5, "PBEsol": 133.7, "LDA": 136.6}, {"member": "n = 2 (Ga44Zn2Sn2N48)", "r²SCAN+rVV10": 132.7, "r²SCAN": 132.0, "PBEsol": 132.3, "LDA": 135.1}, {"member": "n = 4 (Ga40Zn4Sn4N48)", "r²SCAN+rVV10": 130.7, "r²SCAN": 130.0, "PBEsol": 130.4, "LDA": 133.2}, {"member": "n = 6 (Ga36Zn6Sn6N48)", "r²SCAN+rVV10": 129.4, "r²SCAN": 128.7, "PBEsol": 129.1, "LDA": 131.9}, {"member": "n = 8 (Ga32Zn8Sn8N48)", "r²SCAN+rVV10": 128.5, "r²SCAN": 127.8, "PBEsol": 128.3, "LDA": 131.0}, {"member": "n = 12 (Ga24Zn12Sn12N48)", "r²SCAN+rVV10": 125.8, "r²SCAN": 125.1}], "agreement": {"margin": 0.3, "all methods": {"on_each_member's_sign": {"agree": 6, "disagree": 0}, "on_each_pair's_order": {"agree": 15, "disagree": 0}}, "r²SCAN against r²SCAN+rVV10": {"on_each_member's_sign": {"agree": 6, "disagree": 0}, "on_each_pair's_order": {"agree": 15, "disagree": 0}, "mean_difference": -0.7, "mean_absolute_difference_as_percent_of_the_mean_size": 0.5, "mean_absolute_difference_in_changes_between_members_as_percent_of_their_mean_size": 0.0}, "PBEsol against r²SCAN+rVV10": {"on_each_member's_sign": {"agree": 5, "disagree": 0}, "on_each_pair's_order": {"agree": 10, "disagree": 0}, "mean_difference": -0.34, "mean_absolute_difference_as_percent_of_the_mean_size": 0.3, "mean_absolute_difference_in_changes_between_members_as_percent_of_their_mean_size": 4.8}, "LDA against r²SCAN+rVV10": {"on_each_member's_sign": {"agree": 5, "disagree": 0}, "on_each_pair's_order": {"agree": 10, "disagree": 0}, "mean_difference": 2.46, "mean_absolute_difference_as_percent_of_the_mean_size": 1.9, "mean_absolute_difference_in_changes_between_members_as_percent_of_their_mean_size": 2.0}}}]}